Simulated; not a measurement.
{"formula": "Li2O", "space_group": "Fm-3m", "property": "band gap", "method": {"name": "HSE06, without phonons or spin–orbit coupling, but for the values that name the coupling", "program": "dft", "known_error": "In our tests on four oxides of alkali or alkaline-earth metals to which it gave over 4 eV, HSE06 was 1.0 to 1.7 eV narrower than the measured band gap."}, "notes": ["In hindsight, the tests on four oxides probably overstate HSE06's error by about a fifth, since for Li₂O and CaO they set its indirect gap against a measured one that is probably direct. With its direct gaps for those two, HSE06 is about 0.8 to 1.35 eV too narrow."], "values": {"band_gap_eV": 6.65, "gap_type": "indirect", "valence_top_at": "Γ", "conduction_bottom_at": "X", "least_direct_gap_eV": 7.16, "least_direct_gap_at": "Γ", "band_gap_with_spin_orbit_eV": 6.64}, "measured": ["The measured band gap is 8 eV, at an unstated temperature, taken here to be of the form with space group Fm-3m (quoted by Das et al., arXiv:1807.05623, 2018).", "The measured optical gap is about 6.6 eV, at an unstated temperature, by optical absorption, taken here to be of the form with space group Fm-3m (quoted by Syrotyuk and Shved, arXiv:1510.06546, 2015).", "A measured gap includes the effects of vibrations and of spin–orbit coupling, which usually narrow it, and an optical one is lower again by the exciton's binding. Where the gap is indirect, a value that isn't said to be direct or indirect may be the lowest direct gap.", "A measured optical gap includes the effect of vibrations, which usually narrow it, by as much as 1 eV in the widest gaps. The exciton's binding lowers it too, and only some calculations include that. It can lie above a calculated one where the gap is indirect or forbidden, or where it is read from a Tauc plot, which depends on the kind of transition that is assumed.", "Measured: band gap 8.0 eV (single crystal).", "Measured: optical gap 6.6 eV (optical absorption)."], "structure": {"cell": {"a": 4.573}, "sites": [["Li", "8c", 0.25, 0.25, 0.25], ["O", "4a", 0, 0, 0]], "relaxed_in": "r²SCAN", "starting_structure": "a measured one from the Crystallography Open Database"}, "ground_state": {"method": "r²SCAN", "program": "dft", "energy_above_hull_meV_per_atom": 0, "band_gap_eV": 5.77, "magnetic_order": "none"}, "notes_on_the_results": {"notes": ["The gap with spin–orbit coupling is HSE06's, less the 0.01 eV that the coupling takes from the gap in r²SCAN on this structure."]}, "run_times": {"this_property": ["HSE06 single point with band energies (3 atoms, 6×6×6 k-mesh, bands at 1 k-point): 9 s on 16 vCPUs (Intel Xeon).", "r²SCAN+SOC single point with band energies (3 atoms, 7×7×7 k-mesh, with a search for the band edges): 7 s on 4 vCPUs (Intel Xeon).", "Together these used 2.9 vCPU-minutes.", "Of these, the runs added for a study of the band edges with spin–orbit coupling used 28 vCPU-seconds."]}}